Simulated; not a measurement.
{"formula": "Zn2FeV3O11", "space_group": "P-1", "property": "refractive index and optical absorption", "method": {"name": "r²SCAN+U by independent particles, moved to HSE06's gap, without excitons, local fields, phonons or spin–orbit coupling", "program": "dft", "known_error": "We have no test on magnets, and in our tests on 54 other crystals with direct gaps over 1.2 eV, it missed the refractive index measured below the gap by 3% on average."}, "notes": ["In a magnet one shift for all transitions is crude, and those within an ion's own shell, which colour many such crystals, are missing.", "The onsets share the error of HSE06's gap. In our tests on 44 magnetic insulators of 3d metals, HSE06 missed the measured gap, mostly an edge of absorption, by 0.7 eV on average, and was usually too wide.", "The remaining notes are on the crystal's structure and ground state.", "In our tests on oxides, the gap in r²SCAN with a U missed measured ones by 0.5 eV on average, and was about as often too wide as too narrow.", "r²SCAN+U can choose the wrong magnetic order, or give one to a crystal that really has none."], "structure": {"cell": {"a": 6.5, "b": 6.819, "c": 9.881, "alpha": 97.74, "beta": 102.25, "gamma": 100.97}, "sites": [["Zn", "2i", 0.1767, 0.3784, 0.3355], ["Zn", "2i", 0.2137, 0.9932, 0.7182], ["Fe", "2i", 0.3062, 0.3231, 0.9967], ["V", "2i", 0.2492, 0.8242, 0.0243], ["V", "2i", 0.3034, 0.9257, 0.384], ["V", "2i", 0.3243, 0.5132, 0.7089], ["O", "2i", 0.0135, 0.2826, 1.0069], ["O", "2i", 0.1107, 0.0647, 0.3493], ["O", "2i", 0.152, 0.6802, 0.7199], ["O", "2i", 0.1916, 0.6846, 0.356], ["O", "2i", 0.2548, 0.2995, 0.783], ["O", "2i", 0.287, 0.0268, 0.936], ["O", "2i", 0.3038, 0.4291, 0.5423], ["O", "2i", 0.3509, 0.9239, 0.1945], ["O", "2i", 0.3749, 0.6234, 0.9862], ["O", "2i", 0.3861, 0.9908, 0.5776], ["O", "2i", 0.3958, 0.3735, 0.2153]], "relaxed_in": "r²SCAN+U (U = 2.5 eV on Fe and 1 eV on V)", "starting_structure": "a calculated one from the Materials Project"}, "values": {"refractive_index_at_long_wavelengths": 2.17, "electronic_permittivity": 4.69, "refractive_index_at_589_nm": 2.26, "refractive_index_at_589_nm_by_polarisation": {"at 36° from a": 2.21, "at 23° from b": 2.28, "at 50° from c": 2.29}, "birefringence_at_long_wavelengths": 0.074, "birefringence_at_589_nm": 0.08, "abbe_number": 17, "onset_of_direct_absorption_at_1_per_μm_eV": 3.51, "onset_above_band_gap_eV": 0.02, "onset_of_direct_absorption_at_10_per_μm_eV": 4.12, "direct_absorption_at_589_nm_per_μm": 0, "efficiency_of_an_ideal_solar_cell_0.5_μm_thick_by_direct_absorption_percent": 1.2}, "ground_state": {"method": "r²SCAN+U", "program": "dft", "energy_above_hull_meV_per_atom": 4, "magnetic_order": "antiferromagnetic"}, "notes_on_the_results": {"notes": ["Every transition is moved up by 1.04 eV, which makes the least direct gap 3.50 eV, as in HSE06. That is also its band gap, to within 0.02 eV.", "The transition across r²SCAN+U's least direct gap is weak: its Kane energy 2|p|²/m is 0.02 eV, as a mean over polarisations. The first transition at that point whose mean Kane energy is 1 eV or more lies 1.55 eV higher.", "Some polarisation reaches 1 per μm at 3.50 eV, and at 3.63 eV all of them do, a spread of 0.14 eV. The first polarisation lies at 46° from a and the last at 28° from c, 89° apart.", "Up to 10 eV, the mean ε₂, smoothed by 0.1 eV, has a peak of 6.2 at 7.2 eV."]}, "run_times": {"this_property": ["HSE06 single point with band energies (68 atoms, 6 k-points, bands at 7 k-points, spin-polarised): 1.9 min on 32 vCPUs (AMD EPYC).", "r²SCAN+U single point with independent-particle optics (68 atoms, 60 k-points, 30-point k-mesh for the optics, 555 bands, k·p interpolation between the k-points, spin-polarised): 8.3 min on 16 vCPUs (AMD EPYC).", "r²SCAN+U single point with independent-particle optics (68 atoms, 60 k-points, 1 k-point for the optics, 172 empty bands, spin-polarised): 10 min on 16 vCPUs (AMD EPYC).", "Together these used 6.0 vCPU-hours."]}}